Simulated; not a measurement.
{"series": "The size of a vacancy of C in metals", "what_changes": "the host", "about": "These values are gathered from the members' own records, and the series may have further members that aren't given here. A pair of members is compared in the methods that have both. The methods disagree on it if two put it in opposite orders, each by more than any stated margin, and it's otherwise too close to tell if one is within that margin. Signs are counted likewise. A percentage is null where the mean size is within the margin. Agreement between methods doesn't show that they're right.", "quantities": [{"quantity": "the relaxation volume, in Å³", "methods_and_checks": ["Plane-wave PAW DFT, from supercells' stresses, with each method on its own lattice. On about 4×4×4 k-points the main method (PBEsol, or RPBE in Fe, Co and Ni) missed 63 measured volumes of solutes and vacancies in elemental metals by just over 25% of their mean size on average, with every clear sign right, which narrowly fails a mark that was set beforehand. It was worst in iron and for both vacancies that were checked, whose contractions came out about twice the measured ones. No compound was checked. The series' departures from straight lines depend on the k-mesh, and are unsure."], "members": [{"member": "rock-salt TaC", "PBEsol": -1.5, "r²SCAN": -1.6, "RPBE": -1.4}, {"member": "rock-salt TiC", "PBEsol": 0.6, "r²SCAN": 0.7, "RPBE": 0.9}], "agreement": {"margin": 0.7, "all methods": {"on_each_member's_sign": {"agree": 1, "disagree": 0, "too_close_to_tell": 1}, "on_each_pair's_order": {"agree": 1, "disagree": 0}}, "r²SCAN against PBEsol": {"on_each_member's_sign": {"agree": 1, "disagree": 0, "too_close_to_tell": 1}, "on_each_pair's_order": {"agree": 1, "disagree": 0}, "mean_difference": 0.0, "mean_absolute_difference_as_percent_of_the_mean_size": 9.5, "mean_absolute_difference_in_changes_between_members_as_percent_of_their_mean_size": 9.5}, "RPBE against PBEsol": {"on_each_member's_sign": {"agree": 1, "disagree": 0, "too_close_to_tell": 1}, "on_each_pair's_order": {"agree": 1, "disagree": 0}, "mean_difference": 0.2, "mean_absolute_difference_as_percent_of_the_mean_size": 19.0, "mean_absolute_difference_in_changes_between_members_as_percent_of_their_mean_size": 9.5}}}]}